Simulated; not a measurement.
{"formula": "BaMnO2Se", "space_group": "Cmcm", "property": "dielectric response", "method": {"name": "r²SCAN finite displacements for the vibrations and the Born charges, by forces and Berry phases, and HSE06 perturbation theory for the electronic permittivity, at 0 K, in its magnetic order and averaged over that order's domains", "program": "dft", "known_error": "In our tests of this method on magnetic insulators in which HSE06 gave a value, most of them with a U, the electronic permittivity was typically 5% from the measured one (12 crystals, whose mean errors reached 10%), and the static one typically 7% (15, many measured at room temperature, whose mean errors reached 21%)."}, "notes": ["Perturbation theory here doesn't take r²SCAN with spin, so the electronic permittivity is HSE06's, on the same structure.", "The indices and the reflectance, at normal incidence, hold well below the gap and above the vibrations, and the polarisability is by Clausius and Mossotti's relation. A single permittivity is a mean over directions, and the single index and the reflectance follow from the mean electronic permittivity. The principal indices are listed lowest first, and the birefringence is their spread.", "Tensors have x along a and y in the plane of a and b, and a Born tensor is that of the atom at its site's listed position, with a row for each direction of the field.", "The listed frequencies are harmonic, at Γ and transverse, with each degenerate set given once. Stability away from Γ wasn't calculated.", "The remaining notes are on the crystal's structure and ground state.", "r²SCAN can choose the wrong magnetic order, or give one to a crystal that really has none."], "caution": "Some of these results are doubtful; see the notes after them.", "values": {"static_permittivity": 10.4, "electronic_permittivity": 4.67, "ionic_permittivity": 5.72, "refractive_index": 2.16, "principal_refractive_indices": [2.058, 2.172, 2.249], "birefringence": 0.191, "reflectance_below_the_gap": 0.135, "electronic_polarisability_Å3_per_formula_unit": 13.6, "static_permittivity_tensor": [[9.02, 0, 0], [0, 9.31, 0], [0, 0, 12.8]], "electronic_permittivity_tensor": [[4.24, 0, 0], [0, 4.72, 0], [0, 0, 5.06]], "born_charges_e": [{"site": "Ba", "mean": 2.8, "tensor": [[3.53, 0, 0], [0, 2.54, 0], [0, 0, 2.31]]}, {"site": "Mn", "mean": 3.06, "tensor": [[1.92, 0, 0], [0, 1.39, 0], [0, 0, 5.86]]}, {"site": "O", "mean": -2.25, "tensor": [[-2.07, 0, 0], [0, -1.18, -0.75], [0, -0.96, -3.52]]}, {"site": "Se", "mean": -1.34, "tensor": [[-1.31, 0, 0], [0, -1.58, 0], [0, 0, -1.14]]}], "infrared_active_frequencies_cm-1": [47, 100, 107, 129, 155, 234, 243, 346, 446, 622, 638], "permittivity_that_each_adds": [0.15, 1.29, 0.61, 0.09, 1.3, 0.0, 0.01, 0.17, 1.84, 0.21, 0.05], "other_optical_frequencies_cm-1": [70, 78, 102, 124, 137, 140, 225, 229, 259, 275, 388, 468, 490, 507, 593, 617], "highest_polar_longitudinal_frequency_cm-1": 669}, "structure": {"cell": {"a": 6.229, "b": 12.213, "c": 5.433}, "sites": [["Ba", "4c", 0, 0.1302, 0.25], ["Mn", "4c", 0, 0.5194, 0.25], ["O", "8e", 0.2977, 0, 0], ["Se", "4c", 0, 0.7141, 0.25]], "relaxed_in": "r²SCAN", "starting_structure": "a calculated one from the Alexandria database"}, "ground_state": {"method": "r²SCAN", "program": "dft", "energy_above_hull_meV_per_atom": 99, "magnetic_order": "antiferromagnetic"}, "notes_on_the_results": {"notes": ["Of the 5.72 that the ions add to the mean permittivity, 1.84 comes from the vibration at 446 cm⁻¹ (kinetic energy 68% O and 32% Mn), 1.30 from that at 155 cm⁻¹ (46% Ba, 28% Mn and 24% O) and 1.29 from that at 100 cm⁻¹ (55% Ba, 24% Se and 15% Mn). The lowest vibration that adds 0.1 or more is at 47 cm⁻¹ (38% O, 36% Mn, 16% Se and 10% Ba), and adds 0.15. The polar vibrations' mean frequency, weighted by what each adds and taken over inverse squares, is 133 cm⁻¹.", "The lowest optical vibration's kinetic energy is 38% O, 36% Mn, 16% Se and 10% Ba, and the highest one's 98% O.", "Where the gap without exact exchange is narrow or closed, as it is here, HSE06's electronic permittivity can be far off.", "The structure's symmetry forbids piezoelectricity.", "A comparison in PBEsol, with a U of 3.9 eV on Mn, on the crystal relaxed again, gave no result. In PBEsol+U the crystal has no gap, so it screens a steady field completely. That relaxation, and any run in PBEsol with phonons or Berry phases, count in this record's times, but not in its values.", "The remaining notes are on the crystal's structure and ground state.", "The crystal's relaxation moved far from the starting structure.", "Without a U, the gap in r²SCAN of a compound with moments on an open d shell can be several times too narrow."]}, "run_times": {"this_property": ["r²SCAN finite-difference Γ-point phonons with their ground state (20 atoms, 96 k-points, spin-polarised): 6.1 min on 16 vCPUs (AMD EPYC).", "r²SCAN single point with Berry-phase polarisation, 19 runs (20 atoms, 144 k-points, spin-polarised): 17 to 88 s each on 16 vCPUs, summing to 15 min.", "HSE06 single point (20 atoms, 24 k-points, spin-polarised): 30 s on 16 vCPUs (AMD EPYC).", "HSE06 DFPT permittivity and Born charges with their ground state (20 atoms, 24 k-points, spin-polarised): 74 min on 32 vCPUs (Intel Xeon).", "PBEsol+U single point, 4 runs (20 atoms, spin-polarised): from 10 s (18 k-points, light settings) to 19 s (24 k-points) on 4 vCPUs (AMD EPYC), summing to 58 s.", "PBEsol+U single point (20 atoms, 240 k-points, spin-polarised): 36 s on 16 vCPUs (AMD EPYC).", "PBEsol+U search for the lowest filling of the orbitals, 2 runs (20 atoms, 9 k-points, spin-polarised, light settings): 13 to 24 s each on 4 vCPUs (AMD EPYC).", "PBEsol+U relaxation, 2 runs (20 atoms, spin-polarised): 20 s (96 k-points, 2 steps) and 25 s (48 k-points, 8 steps) on 16 vCPUs (AMD EPYC).", "PBEsol+U single point with band energies, 2 runs (20 atoms, 240 k-points, spin-polarised): 39 s (bands at 40 k-points) and 73 s (bands at 169 k-points) on 16 vCPUs (AMD EPYC).", "Together these used 47 vCPU-hours."]}}